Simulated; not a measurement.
{"fragment": "CO", "formula": "CO", "covered_by": "O*, 6 in the cell, or 5.9 a nm²", "face": "Ru(0001)", "about": "Part of a network of reactions for the thermal atomic layer deposition of Ru on itself. The slab was cut from the crystal at rev-vdW-DF2's lattice (a = 2.711, c = 4.276 Å), and is 6.4 Å thick, with its lowest 50% of atoms held. In rev-vdW-DF2's tests of this slab with Cl, CO and an adatom, a finer k-mesh than the energies' moved an energy of adsorption by up to 0.01 eV (0.5%), a wider cell (where the site was the same) by 0.01 eV (0.6%), and more held layers by 0.07 eV (3.3%), where the percentages are of those energies' mean size.", "method": "Plane-wave PAW DFT in our DFT code. rev-vdW-DF2 made the structures and vibrations, from starts that learned potentials proposed, and r²SCAN+rVV10, optB88-vdW and RPBE are single points on those structures. optB88-vdW is close kin to rev-vdW-DF2, so their agreement shows little. RPBE has no dispersion, so it binds large fragments too weakly, to the slab and to each other. A star marks what is adsorbed. Energies are electronic, with no zero-point energy unless they say so. PET-MAD ran with D3 dispersion. The slab is Ru64, with its lowest 32 atoms held, in a cell of 1.02 nm² by 22.5 Å, with a dipole correction. Its k-mesh is 2×2 shifted for structures and 3×3 shifted for energies, which are extrapolated from a Gaussian smearing of 0.2 eV. Each energy had a search for lower electronic states. rev-vdW-DF2's also tested for a magnet, and the other methods have spin only where it found one. In a bond or a structure the slab's atoms are marked (s) and the layer's (l), and z is from the slab's highest atom under the layer alone. Atoms count as bonded within 1.22 times the sum of their covalent radii plus 0.1 Å, and hollows of different stacking aren't told apart. Wavenumbers are with the slab held still, so by the reduced mass the stretch of a bond to one of its atoms is too low, by up to about half where that atom is much the lighter. The layer is held still too, so the stretch of a heavy atom's bond to one of its light atoms can be several times too low. The layer's copies are spectators, and whatever the equation names is added to them. Every structure has that same count, which stay whole on the slab but are arranged anew, and its energy is taken against the layer alone, as its own search arranged it, which needn't be the lowest way. What is added can squeeze the spectators into the rest of a small cell, which can cost more than on a wide face at this coverage. Only a metal atom that is added, bare or in a complex, may bond to spectators, and not if one of its ligands is their like. Any other bond to one counts as another species, and so as another step. Whether such a layer would form, or last at a process's temperature, isn't tested here.", "the_layer_alone_in_rev-vdW-DF2": {"copies_by_their_bonds": {"O to 3 Ru": 6}}, "known_errors": ["Against 9 binding energies of H, O and small molecules on Ru, Rh and Ir, derived from measurements, the mean absolute error was 0.33 eV (29% of the mean size) in rev-vdW-DF2, 0.49 (43%) in r²SCAN+rVV10, 0.33 (29%) in optB88-vdW and 0.29 (25%) in RPBE. In rev-vdW-DF2, all of them were too strong. RPBE's error is mostly that of NH₃ and two alkanes, which it binds too weakly or not at all. In rev-vdW-DF2, 7 differences between them of over 0.2 eV (0.61 on average) were 25% off, and 100% had the right sign. So rev-vdW-DF2 missed our pass mark (0.2 eV and 25%, with differences under 50% off and 85% right in sign). Trends between faces are barely tested. No measured case had a halogen, a precursor or a large ligand, or was on Mo or a compound.", "That check is of clean faces. Among spectators only two values were checked, water's binding among O on Ru and CO's barrier to burning among O on Rh (with 0.44 of a layer, against the measured 0.5), and the mean absolute error was 0.18 eV (20% of the mean size) in rev-vdW-DF2, 0.33 (37%) in r²SCAN+rVV10, 0.18 (21%) in optB88-vdW and 0.27 (30%) in RPBE. These are too few for a pass.", "A lower arrangement may exist. A fragment that is no step's reactant has seldom had such a start.", "Of 161 random states and tops on covered faces, a search twice as long from another seed found one lower by over 0.1 eV for 29 (18%), by 1.12 eV at most, and only a higher one for 25. It found one for 1 of the 2 that had none.", "In 14 random cases with no spin in the narrower cells, VASP's r²SCAN+rVV10 gave the saddles' heights over their two ends within 0.008 eV of this program's on average (1.0% of their mean size), and 0.04 eV at worst."], "search": "The learned potential PET-MAD relaxed 56 starts, and then 32 changes to the lowest. Another learned potential relaxed the lowest again. DFT relaxed 4 of the proposed structures.", "reaction": "CO(g) → CO*", "its_energy_eV": {"covered": {"rev-vdW-DF2": -1.9, "r²SCAN+rVV10": -2.08, "optB88-vdW": -1.86, "RPBE": -1.41, "range": "0.67 eV, 37% of their mean size (0.22 eV without RPBE)", "signs": "agree"}, "clean": {"rev-vdW-DF2": -2.03, "r²SCAN+rVV10": -2.22, "optB88-vdW": -1.99, "RPBE": -1.65}}, "rise_from_the_clean_face_eV": {"rev-vdW-DF2": 0.13, "r²SCAN+rVV10": 0.14, "optB88-vdW": 0.13, "RPBE": 0.23, "range": "0.10 eV, 63% of their mean size (0.01 eV without RPBE)", "signs": "agree"}, "in_rev-vdW-DF2": {"bonded": "C to 1 Ru", "bonded_on_the_clean_face": "C to 1 Ru", "bonds_to_the_slab_Å": {"C1–Ru(s)": [1.91]}, "own_bonds_Å": {"C1–O2": 1.15}, "bader_charge_e": -0.16, "bader_charges_e": {"C1": 0.92, "O2": -1.08}, "work_function_eV": {"the_layer_alone": 5.8, "with_it": 5.93}, "wavenumbers_cm-1": "61 62 408 410 413 1987", "to_the_nearest_spectators_Å": ["C1–O(l) 3.15", "C1–O(l) 3.17", "C1–O(l) 3.22"], "structure_Å": "C1 0.00 0.00 1.85; O2 0.01 0.01 3.00; Ru(s) -0.01 -0.01 -0.06; O(l) 2.63 -1.58 1.11; O(l) -2.64 -1.59 1.11; O(l) 0.09 3.14 1.12"}, "run_times": ["a search for a fragment's layers with the learned potential PET-MAD (82 atoms): 707 s on 16 vCPUs (AMD EPYC).", "anneals by molecular dynamics, and relaxations with a learned potential, and not DFT (70 atoms): 83 s on one shared H100.", "relaxations with a learned potential, and not DFT, 2 runs (70 to 72 atoms): 1 s each on one shared H100.", "rev-vdW-DF2 relaxation of a slab in our DFT code, 8 runs (70 to 72 atoms): 28 to 102 s each on 16 vCPUs (AMD EPYC).", "rev-vdW-DF2 single point on a slab in our DFT code, with a search for lower electronic states, 3 runs (70 to 72 atoms): 16 to 219 s each on 16 vCPUs (AMD EPYC).", "a search for a fragment's poses with the learned potential PET-MAD (66 atoms): 100 s on 16 vCPUs (AMD EPYC).", "a search for a fragment's poses among spectators with the learned potential PET-MAD (72 atoms): 112 s on 16 vCPUs (AMD EPYC).", "r²SCAN+rVV10 single point on a slab in our DFT code, with a search for lower electronic states, 2 runs (70 to 72 atoms): 106 to 162 s each on 16 vCPUs (AMD EPYC).", "optB88-vdW single point on a slab in our DFT code, with a search for lower electronic states, 2 runs (70 to 72 atoms): 38 to 39 s each on 16 vCPUs (AMD EPYC).", "RPBE single point on a slab in our DFT code, with a search for lower electronic states, 2 runs (70 to 72 atoms): 28 to 30 s each on 16 vCPUs (AMD EPYC).", "rev-vdW-DF2 force constants of an adsorbate by finite differences in our DFT code (72 atoms): 128 s on 16 vCPUs (AMD EPYC)."]}